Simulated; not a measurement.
{"formula": "InPO4·2H2O", "space_group": "P2_1/c", "property": "phonon spectrum", "method": {"name": "harmonic phonons by finite displacements in r²SCAN", "program": "The DFT code for the forces and phonopy 4.13 for the interpolation, with our own scripts for the force constants and sums", "known_error": "In our tests of r²SCAN on insulators without moments, the highest optical frequency at Γ, without any longitudinal shift, was typically 1.3% from the measured one (91 crystals) and the entropy at 298 K 1.2% (62), with nine in ten within about 6 and 4%, but one soft polar mode was 30% too low."}, "notes": ["The force constants are from frozen waves at 8 distinct wavevectors, on a superlattice that is at least 10 Å across.", "The LO–TO splitting is from Born charges and ε∞ found by perturbation theory with r²SCAN.", "The optical frequencies at Γ are without the shift of the longitudinal modes.", "The sums over the modes are given whether or not the crystal survives to each temperature, and leave out anharmonicity and thermal expansion.", "An instability between the calculated wavevectors could be missed, as could a weak one to a uniform strain.", "The Debye temperature is that of a Debye spectrum with the same mean frequency, and can lie far from the usual one, which rests on the sound waves.", "The dispersion's lines are in the reciprocal axes of the conventional cell, and run from Γ up to the wave that doubles the primitive cell. A point with * is interpolated, which is least sure for the lowest branches, and can make a real mode imaginary. At ζ = 0 the longitudinal modes have their shift for that direction. Only the lowest and the highest modes are listed, and … stands for the rest.", "Wavevectors q are in the reciprocal axes of the conventional cell.", "The remaining notes are on the crystal's structure and ground state.", "The gap in r²SCAN is typically 20 to 30% too narrow, by our tests."], "caution": "The crystal's structure or ground state is in some doubt; see the notes after the results.", "structure": {"cell": {"a": 5.385, "b": 10.391, "c": 10.084, "beta": 118.81}, "sites": [["In", "4e", 0.1229, 0.1714, 0.2111], ["H", "4e", 0.0869, 0.0394, 0.7419], ["H", "4e", 0.3751, 0.1546, 0.5288], ["H", "4e", 0.3589, 0.5466, 0.2891], ["H", "4e", 0.4035, 0.6857, 0.0258], ["P", "4e", 0.2676, 0.6431, 0.6742], ["O", "4e", 0.06, 0.6666, 0.7362], ["O", "4e", 0.161, 0.7091, 0.5193], ["O", "4e", 0.1506, 0.5501, 0.2402], ["O", "4e", 0.2961, 0.4966, 0.66], ["O", "4e", 0.42, 0.1377, 0.447], ["O", "4e", 0.4413, 0.2011, 0.7146]], "relaxed_in": "r²SCAN", "starting_structure": "a measured one from the Crystallography Open Database"}, "values": {"has_imaginary_modes": false, "highest_frequency_cm-1": 3464, "optical_frequencies_at_gamma_cm-1": [41, 68, 70, 76, 91, 92, 100, 105, 114, 124, 128, 130, 134, 138, 142, 154, 155, 155, 155, 160, 161, 161, 168, 175, 181, 189, 191, 196, 205, 209, 217, 221, 224, 238, 239, 250, 254, 264, 266, 278, 287, 293, 296, 303, 308, 315, 318, 321, 323, 360, 363, 367, 367, 417, 418, 423, 432, 448, 449, 453, 457, 488, 494, 494, 498, 535, 537, 537, 543, 546, 551, 553, 556, 564, 568, 572, 581, 584, 592, 603, 626, 660, 667, 672, 676, 740, 741, 748, 765, 786, 791, 798, 807, 877, 877, 883, 886, 913, 915, 921, 923, 978, 983, 986, 990, 997, 1008, 1008, 1011, 1011, 1017, 1017, 1030, 1044, 1086, 1088, 1100, 1659, 1661, 1662, 1665, 1666, 1672, 1675, 1678, 3148, 3148, 3168, 3191, 3274, 3275, 3279, 3291, 3336, 3336, 3337, 3339, 3428, 3430, 3445, 3447], "highest_longitudinal_frequency_at_gamma_cm-1": 3464, "frequencies_at_zone_boundary_cm-1": {"q = (0, 1/2, 0)": [34, 34, 54, 54, 81, 81, 87, 87, 95, 95, 100, 100, 123, 123, 127, 127, 140, 140, 148, 148, 152, 152, 157, 157, 171, 171, 176, 176, 190, 190, 195, 195, 220, 220, 227, 227, 241, 241, 247, 247, 276, 276, 288, 288, 299, 299, 301, 301, 320, 320, 326, 326, 361, 361, 368, 368, 417, 417, 428, 428, 448, 448, 457, 457, 489, 489, 498, 498, 534, 534, 544, 544, 547, 547, 556, 556, 569, 569, 576, 576, 588, 588, 624, 624, 663, 663, 674, 674, 749, 749, 750, 750, 797, 797, 802, 802, 878, 878, 884, 884, 919, 919, 926, 926, 982, 982, 986, 986, 1001, 1001, 1010, 1010, 1013, 1013, 1038, 1038, 1076, 1076, 1108, 1108, 1660, 1660, 1665, 1665, 1668, 1668, 1676, 1676, 3159, 3159, 3188, 3188, 3276, 3276, 3291, 3291, 3336, 3336, 3338, 3338, 3429, 3429, 3446, 3446], "q = (0, 0, 1/2)": [39, 39, 50, 50, 83, 83, 89, 89, 97, 97, 104, 104, 128, 128, 134, 134, 142, 142, 152, 152, 154, 154, 159, 159, 165, 165, 179, 179, 192, 192, 200, 200, 217, 217, 223, 223, 240, 240, 252, 252, 265, 265, 272, 272, 296, 296, 304, 304, 316, 316, 323, 323, 363, 363, 365, 365, 428, 428, 434, 434, 447, 447, 458, 458, 490, 490, 497, 497, 533, 533, 545, 545, 547, 547, 556, 556, 563, 563, 583, 583, 592, 592, 610, 610, 659, 659, 677, 677, 738, 738, 765, 765, 793, 793, 806, 806, 877, 877, 884, 884, 913, 913, 922, 922, 982, 982, 989, 989, 998, 998, 1012, 1012, 1018, 1018, 1032, 1032, 1083, 1083, 1102, 1102, 1662, 1662, 1665, 1665, 1673, 1673, 1676, 1676, 3148, 3148, 3177, 3177, 3274, 3274, 3284, 3284, 3336, 3336, 3339, 3339, 3439, 3439, 3453, 3453], "q = (1/2, 0, 0)": [59, 72, 72, 82, 87, 94, 100, 101, 102, 106, 115, 118, 123, 126, 127, 134, 136, 146, 147, 152, 154, 157, 158, 162, 166, 174, 175, 183, 186, 190, 195, 195, 218, 221, 223, 225, 236, 242, 247, 254, 272, 275, 281, 294, 303, 304, 307, 310, 319, 322, 322, 326, 358, 358, 366, 375, 418, 419, 425, 425, 441, 447, 451, 456, 497, 499, 501, 504, 533, 543, 544, 548, 553, 560, 562, 562, 565, 574, 585, 587, 596, 601, 604, 618, 656, 660, 668, 673, 754, 754, 756, 766, 781, 783, 788, 799, 882, 883, 883, 883, 918, 920, 925, 934, 973, 980, 981, 983, 994, 1000, 1004, 1007, 1016, 1028, 1028, 1030, 1077, 1085, 1087, 1104, 1656, 1657, 1658, 1665, 1672, 1675, 1678, 1685, 3149, 3149, 3169, 3173, 3280, 3283, 3286, 3294, 3350, 3354, 3356, 3383, 3428, 3430, 3449, 3453], "q = (1/2, 1/2, 1/2)": [62, 62, 75, 75, 86, 86, 93, 93, 105, 105, 114, 114, 129, 129, 137, 137, 138, 138, 142, 142, 151, 151, 157, 157, 177, 177, 181, 181, 189, 189, 194, 194, 217, 217, 220, 220, 248, 248, 253, 253, 287, 287, 292, 292, 306, 306, 306, 306, 316, 316, 322, 322, 358, 358, 370, 370, 416, 416, 420, 420, 442, 442, 449, 449, 500, 500, 502, 502, 540, 540, 551, 551, 556, 556, 560, 560, 569, 569, 583, 583, 601, 601, 614, 614, 662, 662, 668, 668, 750, 750, 760, 760, 789, 789, 791, 791, 881, 881, 884, 884, 921, 921, 927, 927, 978, 978, 979, 979, 1006, 1006, 1007, 1007, 1021, 1021, 1026, 1026, 1077, 1077, 1094, 1094, 1658, 1658, 1660, 1660, 1676, 1676, 1681, 1681, 3159, 3159, 3162, 3162, 3284, 3284, 3288, 3288, 3352, 3352, 3374, 3374, 3437, 3437, 3441, 3441], "q = (1/2, 1/2, 0)": [62, 62, 80, 80, 93, 93, 95, 95, 100, 100, 120, 120, 127, 127, 133, 133, 144, 144, 146, 146, 151, 151, 166, 166, 173, 173, 183, 183, 185, 185, 194, 194, 215, 215, 216, 216, 245, 245, 255, 255, 273, 273, 293, 293, 299, 299, 305, 305, 321, 321, 324, 324, 357, 357, 371, 371, 417, 417, 426, 426, 443, 443, 455, 455, 498, 498, 503, 503, 538, 538, 549, 549, 558, 558, 562, 562, 568, 568, 584, 584, 598, 598, 613, 613, 658, 658, 670, 670, 755, 755, 757, 757, 786, 786, 793, 793, 881, 881, 884, 884, 921, 921, 926, 926, 976, 976, 982, 982, 1002, 1002, 1004, 1004, 1020, 1020, 1026, 1026, 1085, 1085, 1094, 1094, 1657, 1657, 1660, 1660, 1675, 1675, 1681, 1681, 3159, 3159, 3161, 3161, 3283, 3283, 3288, 3288, 3351, 3351, 3371, 3371, 3430, 3430, 3450, 3450], "q = (1/2, 0, 1/2)": [68, 68, 74, 74, 82, 82, 94, 94, 108, 108, 116, 116, 130, 130, 132, 132, 132, 132, 146, 146, 153, 153, 155, 155, 173, 173, 174, 174, 193, 193, 198, 198, 219, 219, 226, 226, 238, 238, 252, 252, 286, 286, 296, 296, 300, 300, 312, 312, 318, 318, 323, 323, 358, 358, 370, 370, 417, 417, 421, 421, 441, 441, 449, 449, 496, 496, 504, 504, 538, 538, 552, 552, 558, 558, 562, 562, 565, 565, 585, 585, 601, 601, 613, 613, 662, 662, 668, 668, 748, 748, 764, 764, 781, 781, 795, 795, 881, 881, 883, 883, 918, 918, 931, 931, 977, 977, 981, 981, 997, 997, 1015, 1015, 1019, 1019, 1029, 1029, 1076, 1076, 1094, 1094, 1657, 1657, 1661, 1661, 1673, 1673, 1683, 1683, 3149, 3149, 3172, 3172, 3282, 3282, 3291, 3291, 3349, 3349, 3376, 3376, 3438, 3438, 3440, 3440], "q = (0, 1/2, 1/2)": [68, 68, 72, 72, 74, 74, 92, 92, 97, 97, 98, 98, 124, 124, 132, 132, 141, 141, 146, 146, 154, 154, 155, 155, 169, 169, 179, 179, 185, 185, 194, 194, 216, 216, 228, 228, 243, 243, 245, 245, 270, 270, 287, 287, 293, 293, 296, 296, 317, 317, 326, 326, 364, 364, 366, 366, 430, 430, 431, 431, 448, 448, 457, 457, 492, 492, 496, 496, 535, 535, 543, 543, 545, 545, 554, 554, 568, 568, 580, 580, 597, 597, 609, 609, 659, 659, 676, 676, 742, 742, 756, 756, 800, 800, 803, 803, 878, 878, 884, 884, 918, 918, 922, 922, 985, 985, 986, 986, 1002, 1002, 1003, 1003, 1022, 1022, 1030, 1030, 1078, 1078, 1109, 1109, 1662, 1662, 1664, 1664, 1673, 1673, 1673, 1673, 3166, 3166, 3167, 3167, 3279, 3279, 3282, 3282, 3336, 3336, 3338, 3338, 3442, 3442, 3446, 3446]}, "dispersion_cm-1": {"(ζ, 0, 0)": {"ζ = 0": [0, 0, 0, 41, 68, 70, 76, 91, 92, 100, 105, 114, 124, 129, 130, 134, 138, "…", 3388, 3428, 3430, 3445, 3448], "ζ = 1/4*": [48, 50, 62, 81, 83, 86, 93, 94, 100, 101, 107, 110, 120, 123, 125, "…", 3386, 3428, 3431, 3446, 3452], "ζ = 1/2": [59, 72, 72, 82, 87, 94, 101, 101, 102, 106, 115, 118, 123, 126, 127, "…", 3383, 3428, 3431, 3449, 3453]}, "(0, ζ, 0)": {"ζ = 0": [0, 0, 0, 41, 68, 70, 76, 91, 92, 100, 106, 114, 124, 128, 130, 134, 140, "…", 3339, 3428, 3430, 3445, 3448], "ζ = 1/4*": [19, 29, 39, 48, 70, 75, 78, 91, 93, 100, 102, 115, 117, 124, 128, "…", 3339, 3428, 3430, 3445, 3447], "ζ = 1/2": [34, 34, 54, 54, 81, 81, 87, 87, 95, 95, 100, 100, 123, 123, 127, 127, 140, 140, 148, 148, 152, 152, 157, 157, 171, 171, 176, 176, 190, 190, "…", 3291, 3291, 3337, 3337, 3338, 3338, 3429, 3429, 3446, 3446]}, "(0, 0, ζ)": {"ζ = 0": [0, 0, 0, 41, 68, 70, 76, 92, 92, 100, 105, 114, 124, 129, 130, 134, 138, "…", 3341, 3430, 3445, 3448, 3456], "ζ = 1/4*": [22, 24, 54, 55, 63, 69, 80, 89, 93, 99, 104, 119, 120, 130, 133, "…", 3340, 3433, 3443, 3449, 3455], "ζ = 1/2": [39, 39, 50, 50, 83, 83, 89, 89, 97, 97, 104, 104, 128, 128, 134, 134, 142, 142, 152, 152, 155, 155, 159, 159, 165, 165, 179, 179, 192, 192, "…", 3284, 3284, 3336, 3336, 3339, 3339, 3439, 3439, 3453, 3453]}}, "density_of_states": {"bin_width_cm-1": 200, "percent_of_modes": [22, 17, 18, 9, 9, 8, 0, 0, 6, 0, 0, 0, 0, 0, 0, 3, 6, 3]}, "mean_frequency_cm-1": 865, "mean_frequency_by_element_cm-1": {"In": 168, "H": 1673, "P": 640, "O": 479}, "debye_temperature_of_the_mean_frequency_K": 1659, "widest_gap_cm-1": 1463, "branch_groups": [{"branches": 52, "range_cm-1": [0, 346], "kinetic_energy_percent": {"O": 68, "In": 21}}, {"branches": 4, "range_cm-1": [357, 375], "kinetic_energy_percent": {"O": 96}}, {"branches": 8, "range_cm-1": [415, 462], "kinetic_energy_percent": {"O": 83}}, {"branches": 4, "range_cm-1": [488, 504], "kinetic_energy_percent": {"O": 92}}, {"branches": 16, "range_cm-1": [533, 626], "kinetic_energy_percent": {"O": 54, "H": 27, "P": 18}}, {"branches": 4, "range_cm-1": [656, 677], "kinetic_energy_percent": {"H": 91}}, {"branches": 4, "range_cm-1": [738, 769], "kinetic_energy_percent": {"H": 90}}, {"branches": 4, "range_cm-1": [781, 808], "kinetic_energy_percent": {"H": 88, "O": 11}}, {"branches": 4, "range_cm-1": [877, 888], "kinetic_energy_percent": {"H": 87, "O": 12}}, {"branches": 4, "range_cm-1": [913, 934], "kinetic_energy_percent": {"H": 81, "O": 18}}, {"branches": 12, "range_cm-1": [973, 1044], "kinetic_energy_percent": {"O": 66, "P": 27}}, {"branches": 4, "range_cm-1": [1067, 1114], "kinetic_energy_percent": {"O": 60, "P": 39}}, {"branches": 8, "range_cm-1": [1656, 1685], "kinetic_energy_percent": {"H": 94}}, {"branches": 4, "range_cm-1": [3148, 3203], "kinetic_energy_percent": {"H": 94}}, {"branches": 4, "range_cm-1": [3274, 3294], "kinetic_energy_percent": {"H": 94}}, {"branches": 4, "range_cm-1": [3335, 3391], "kinetic_energy_percent": {"H": 94}}, {"branches": 4, "range_cm-1": [3428, 3464], "kinetic_energy_percent": {"H": 94}}], "zero_point_energy_meV_per_atom": 160.8, "vibrational_free_energy_meV_per_atom": {"50 K": 161, "100 K": 159, "200 K": 153, "298 K": 141, "600 K": 79, "1000 K": -47}, "vibrational_entropy_J_per_K_mol_atoms": {"50 K": 1.0, "100 K": 3.6, "200 K": 9.0, "298 K": 13.7, "600 K": 25.0, "1000 K": 35.2}, "isochoric_heat_capacity_J_per_K_mol_atoms": {"50 K": 2.2, "100 K": 5.5, "200 K": 10.2, "298 K": 13.5, "600 K": 18.5, "1000 K": 21.1}, "isochoric_specific_heat_at_298_K_J_per_g_K": 0.658, "mean_on_site_force_constant_N_per_m": {"In": 289, "H": 247, "P": 996, "O": 411}, "rms_displacement_along_one_axis_at_298_K_Å": {"In": 0.083, "H": 0.173, "P": 0.079, "O": 0.115}, "rms_displacement_along_one_axis_at_0_K_Å": {"In": 0.036, "H": 0.136, "P": 0.041, "O": 0.064}, "rms_displacement_by_axis_at_298_K_Å": {"In": {"a": 0.082, "b": 0.08, "c": 0.088}, "H": {"a": 0.153, "b": 0.176, "c": 0.182}, "P": {"a": 0.079, "b": 0.077, "c": 0.083}, "O": {"a": 0.109, "b": 0.109, "c": 0.124}}}, "ground_state": {"method": "r²SCAN", "program": "dft", "energy_above_hull_meV_per_atom": 0, "magnetic_order": "none"}, "notes_on_the_results": {"notes": ["The zone's boundary is listed only where a wave doubles the cell. The softest mode there has 49% of its kinetic energy on In and 40% on O. O moves furthest.", "The remaining notes are on the crystal's structure and ground state.", "The crystal's relaxation moved far from the starting structure."]}, "run_times": {"this_property": ["r²SCAN single point, 328 runs: from 11 s (48 atoms, 32 k-points) to 37 s (96 atoms, 16 k-points) on 16 vCPUs, summing to 1.9 h.", "r²SCAN DFPT permittivity and Born charges with their ground state (48 atoms, 24 k-points, further k-points of its own for the field's response): 28 s on 16 vCPUs (AMD EPYC).", "phonopy, phonon spectrum and thermal properties from given force constants (48 atoms): 51 s on 4 vCPUs (Intel Xeon).", "phonopy, phonon density of states from given force constants (48 atoms): 12 s on 4 vCPUs (Intel Xeon).", "phonopy, phonon dispersion from given force constants (48 atoms): 3 s on 4 vCPUs (Intel Xeon).", "Together these used 30 vCPU-hours."]}}